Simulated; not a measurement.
{"property": "XPS core-level shifts at a defect", "host": "crystalline InGaZnO₄, with Ga and Zn ordered in rows", "formula": "InGaZnO4", "space_group": "P2/m", "defect": "Mg on a site of Zn next to Si on a site of Ga", "symbol": "Mg_Zn–Si_Ga(+1)", "charge": 1, "series": ["Core-level shifts of Mg in crystalline InGaZnO₄, with Ga and Zn ordered in rows", "Core-level shifts of Si in crystalline InGaZnO₄, with Ga and Zn ordered in rows", "Core-level shifts of the host's atoms around a guest on a site of Zn next to Si on a site of Ga in crystalline InGaZnO₄, with Ga and Zn ordered in rows"], "method": "Every value is calculated by DFT, and not measured, in the plane-wave PAW program VASP 6.6.1. The cell has 168 sites, on a lattice from r²SCAN in our DFT code, with one mean-value k-point, a cutoff of 410 eV, a finer grid for the density than usual and the PAW files Ga_d_GW, In_d, Mg_GW, O, Si_GW and Zn. The start is the lowest state of this charge in an earlier search of many sites, shapes and spins, in r²SCAN and HSE06. Its relaxation is in the meta-GGA r²SCAN, as a closed shell. That state's bonds, charges and core levels are used to choose at most three atoms, within 5.5 Å of the defect. On that structure, r²SCAN, the screened hybrid HSE06 and the GGA PBEsol give each one's binding energy as the difference of two total energies (ΔSCF), without and with a whole core hole. Its electron leaves the cell, the valence electrons relax, and the atoms and the other core electrons are held. The hole has no spin, and there is no spin–orbit coupling. Such an energy holds a constant of the PAW file, so only its shift is given, from a reference in the same supercell. Our own code aligns each cell with the perfect one by its far atoms' core levels, and takes out the potential of a charged defect's images, as Kumagai and Oba's point charges (Phys. Rev. B 89, 195205) in the crystal's calculated static permittivity. Bader charges are from critic2, with the smooth valence density summed in the whole density's basins, so they can differ from all-electron ones. The warm-ups start from neutral atoms' density, which in a charged cell draws a harmless warning from VASP's mixer (BRMIX).", "definitions": "A positive shift is to a higher binding energy. It's that between two peaks of one sample, with one Fermi level, in the limit of few defects. A defect that moves the Fermi level also moves all the peaks together, which isn't counted. A charged defect's own potential is counted, with no screening by free carriers or by a nearby defect of the other sign. The initial-state part is from the Kohn–Sham core level in the ground state, and the screening part is the rest, which is negative where the electrons screen the hole better than at the reference. The final state is the one that an SCF with a closed shell reached, and there are no satellites, widths or intensities. Few atoms lie beside a dilute defect, so a shift doesn't show that its peak could be seen. A small v is a vacancy.", "lab_check": "This method missed its lab check, whose mark was a mean miss of 25%. On 36 shifts of a host's atom with one or two known bonds changed, r²SCAN's mean miss was 0.63 eV, or 56% of the measured shifts' mean size (59% in HSE06 and 52% in PBEsol). Of the 34 that were measured at 0.3 eV or more, it gave 33 the right sign and 1 almost no shift, but it gave the smaller shift of Si–H in silicon the wrong sign. All are lines of O, C, Si, Ge or As, so no metal's line was checked, and none was measured at a lone defect in a bulk crystal. They are of the same bond at a surface, at an interface or in a film, where its strain, screening and charge differ. Our shift was too large in 13 of the 14 where our defect was charged (mostly O–H), and too small in 15 of the 22 where it was neutral. On 6 shifts between two forms of a guest, mostly in heavily doped or implanted samples, r²SCAN's mean miss was 2.55 eV (89%), with every sign right. Most of that miss is from two shifts in SiO₂ between forms of opposite charge, which it made about 2.5 times too large.", "known_error": "In our tests in r²SCAN, a cell about twice as large moved 35 shifts at 16 charged defects by a mean 0.02 eV (1.5% of their mean size) and at most 0.08, and 12 shifts at 6 neutral ones by a mean 0.04 eV (6%) and at most 0.15, at a deep defect in silicon. A cutoff of 600 eV with harder PAW files for the light elements moved 20 shifts by a mean 0.01 eV (0.7%). Like atoms' core levels in the perfect cells differ by up to 0.04 eV, and mostly by under 0.01, so a shift of under 0.1 eV means little. Searching 61 defects again, with three times the random moves, found a lower state at 7 of their 183 stable charges (4%).", "notes": ["In our test on one pair of gas molecules, the frozen core of this PAW file for Mg made the Mg 2p shift 13% larger than all-electron ΔSCF's in PySCF.", "In our tests on a few gas molecules, the frozen core of this PAW file for Si made Si 2p shifts about 10% larger than all-electron ΔSCF's in PySCF with bonds to F or Cl, and about 20% with bonds to O."], "lines": [{"line": "Mg 2p", "atom": "Mg1", "which": "the defect's own Mg", "neighbours_in_r²SCAN": "5 O at 1.96 to 2.19 Å", "Bader_charge_in_r²SCAN_e": 1.68, "against": "the line of Mg_Zn(0) in the same crystal", "shift_eV": {"r²SCAN": 0.52, "HSE06": 0.54, "PBEsol": 0.51}, "agreement_between_methods": "The three methods agree on the sign. They span 0.03 eV, or 6% of their mean size.", "parts_in_r²SCAN_eV": {"initial_state": 0.48, "screening": 0.04}, "alignment_and_images_included_in_r²SCAN_eV": 0.27, "reference_sites_in_r²SCAN": [{"neighbours": "5 O at 1.97 to 2.21 Å", "Bader_charge_e": 1.67}]}, {"line": "Si 2p", "atom": "Si2", "which": "the defect's own Si", "neighbours_in_r²SCAN": "4 O at 1.63 to 1.68 Å", "Bader_charge_in_r²SCAN_e": 3.2, "against": "the line of Si_Ga(+1) in the same crystal", "shift_eV": {"r²SCAN": 0.0, "HSE06": -0.01, "PBEsol": 0.0}, "agreement_between_methods": "The three methods agree that it's within 0.1 eV of zero. They span 0.01 eV.", "parts_in_r²SCAN_eV": {"initial_state": -0.03, "screening": 0.03}, "alignment_and_images_included_in_r²SCAN_eV": 0.0, "reference_sites_in_r²SCAN": [{"neighbours": "4 O at 1.64 to 1.67 Å", "Bader_charge_e": 3.2}]}, {"line": "O 1s", "atom": "O3", "which": "the O whose bonds the defect changes most, or one of several such, which is on or near a site of its own, 1.6 Å from the nearest part of the defect", "neighbours_in_r²SCAN": "1 Si at 1.63 Å, 1 Mg at 2.01 Å and 1 Zn at 2.05 Å", "Bader_charge_in_r²SCAN_e": -1.57, "against": "the line of O on the same kind of site in the perfect crystal", "shift_eV": {"r²SCAN": 0.9, "HSE06": 0.9, "PBEsol": 0.78}, "shift_from_the_mean_line_of_all_its_sites_eV": {"r²SCAN": 0.97, "HSE06": 0.96, "PBEsol": 0.88}, "agreement_between_methods": "The three methods agree on the sign. They span 0.12 eV, or 14% of their mean size.", "parts_in_r²SCAN_eV": {"initial_state": 0.29, "screening": 0.61}, "alignment_and_images_included_in_r²SCAN_eV": 0.28, "reference_sites_in_r²SCAN": [{"is_this_atom's": true, "share": 0.25, "neighbours": "2 Ga at 1.88 to 2.15 Å and 2 Zn at 1.97 to 1.98 Å", "Bader_charge_e": -1.3, "shift_from_the_mean_eV": 0.07}, {"share": 0.25, "neighbours": "2 Ga at 1.89 to 1.90 Å and 2 Zn at 1.99 to 2.34 Å", "Bader_charge_e": -1.3, "shift_from_the_mean_eV": 0.27}, {"share": 0.25, "neighbours": "1 Zn at 1.98 Å and 3 In at 2.15 to 2.17 Å", "Bader_charge_e": -1.28, "shift_from_the_mean_eV": -0.24}, {"share": 0.25, "neighbours": "1 Ga at 1.94 Å and 3 In at 2.21 to 2.23 Å", "Bader_charge_e": -1.3, "shift_from_the_mean_eV": -0.1}]}], "structure_in_r²SCAN": {"shape": "One Mg lies on a 5-fold site of Zn, with 5 O at 1.96 to 2.19 Å. One Si lies on a 5-fold site of Ga, with 4 O at 1.63 to 1.68 Å. Those two atoms are 3.26 Å apart.", "largest_force_eV_per_Å": 0.03, "triplet_above_the_closed_shell_at_this_structure_and_k_point_eV": 2.61, "nearest_and_most_shifted_atoms": {"columns": "atom, x, y and z (Å from the defect's middle), Bader charge (e), and initial-state shift (eV; Ga 2p, Mg 2p, O 1s, Si 2p and Zn 2p) from its own site in the perfect crystal, or for one of the defect's own atoms from its reference", "rows": ["Mg1 -0.822 -1.400 0.125 +1.68 +0.48", "Si2 0.822 1.400 -0.125 +3.20 -0.03", "O3 -0.550 0.591 0.239 -1.57 +0.29", "O4 0.798 3.018 0.273 -1.49 +0.70", "O5 2.213 0.571 0.275 -1.49 +0.69", "O6 0.860 1.422 -1.799 -1.49 +0.67", "O7 0.852 -2.362 0.452 -1.37 +0.04", "O8 -2.520 -2.411 0.341 -1.37 -0.02", "O9 -0.860 -1.459 -1.874 -1.34 +0.04", "O10 -0.768 -1.337 2.308 -1.34 +0.52", "O11 0.786 1.376 2.502 -1.29 -0.13", "Ga12 0.851 -2.351 2.599 +1.92 +0.42", "Zn13 -2.465 -2.380 2.692 +1.33 +0.31", "Zn14 -2.438 1.386 0.084 +1.34 +0.47", "Ga15 -0.806 4.205 0.164 +1.93 +0.51", "Ga16 2.437 -1.419 0.164 +1.93 +0.51", "O17 -2.348 1.392 2.344 -1.30 +0.53", "O18 2.452 -1.385 2.252 -1.29 +0.51"]}, "references": {"Mg_Zn(0)": "One Mg lies on a 5-fold site of Zn, with 5 O at 1.97 to 2.21 Å.", "Si_Ga(+1)": "One Si lies 0.30 Å from a 5-fold site of Ga, with 4 O at 1.64 to 1.67 Å."}, "primitive_cell_Å": ["6.6346 0.0248 0.0275", "-1.6479 2.8543 0.0000", "1.6985 0.9806 8.6074"], "supercell_matrix": [[-2, -3, 1], [0, 3, -1], [-1, -3, -1]], "nearest_image_Å": 13.2}, "run_times": ["r²SCAN relaxation in VASP, with core levels and a triplet's single point, 3 runs (168 atoms): 1,553 to 2,154 s each on 16 vCPUs (AMD EPYC, Intel Xeon).", "r²SCAN relaxation of the perfect cell in VASP, with core levels (168 atoms): 1,183 s on 16 vCPUs (AMD EPYC).", "r²SCAN single point in VASP, and its Bader charges in critic2, 4 runs (168 atoms): 760 to 1,056 s each on 16 vCPUs (AMD EPYC, Intel Xeon).", "r²SCAN single points without a core hole and with each, in VASP, from a semilocal warm-up, 4 runs (168 atoms): 2,365 to 3,498 s each on 16 vCPUs (AMD EPYC, Intel Xeon).", "HSE06 single point without a core hole, in VASP, from a semilocal warm-up, 4 runs (168 atoms): 2,584 to 4,681 s each on 16 vCPUs (AMD EPYC, Intel Xeon).", "HSE06 single point with a core hole, in VASP, from a semilocal warm-up, 9 runs (168 atoms): 2,634 to 4,896 s each on 16 vCPUs (AMD EPYC, Intel Xeon).", "PBEsol single points without a core hole and with each, in VASP, from a semilocal warm-up, 4 runs (168 atoms): 452 to 3,202 s each on 16 vCPUs (AMD EPYC).", "PBEsol single point without a core hole, in VASP, from a semilocal warm-up (168 atoms): 293 s on 16 vCPUs (AMD EPYC)."]}